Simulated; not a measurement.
{"series": "A molecule parts over two of the surface's atoms (the proton's relay: H₂O; the surface: hydroxylated bixbyite In₂O₃(111), with 3.4 bridging OH per nm²; the atoms to which its halves are drawn: In and OH)", "what_changes": "the etchant", "about": "These values are gathered from the members' own records, and the series may have further members that aren't given here. A pair of members is compared in the methods that have both. The methods disagree on it if two put it in opposite orders, each by more than any stated margin, and it's otherwise too close to tell if one is within that margin. Signs are counted likewise. A percentage is null where the mean size is within the margin. Agreement between methods doesn't show that they're right.", "quantities": [{"quantity": "the adsorption energy, in eV", "methods_and_checks": ["Plane-wave PAW DFT on slabs in VASP 6.6.1, with no zero-point terms. A learned potential proposed the structures, r²SCAN+rVV10 converged them, and any other method is a single point on those. This sort of step hasn't been checked against measurements. Where 17 saddles from the same search were set against experiments, mostly for small molecules on silicon and metals, r²SCAN+rVV10's energy from the gas was off by 0.38 eV on average (70% of their mean size), and too low in 16. These checks, and any counts of repeated searches, are from calculations in our DFT code, another code. The quickest 26 of 28 steps that were searched afresh in both codes had the same sort of outcome, though in one a search found only a part of the path. Their r²SCAN+rVV10 barriers and other energies differed by a mean 0.018 eV (under 2%), and by at most 0.05 eV but for two reaction energies (0.13 and 0.28 eV), whose searches probably found different products. The other 2 weren't compared. RPBE has no dispersion term, so can put a state that dispersion binds, as it does a large adsorbed molecule, far too high. The methods' agreement is therefore also counted without it."], "members": [{"member": "HCl", "r²SCAN+rVV10": -1.18, "HSE06-D3(BJ)": -1.09, "rev-vdW-DF2": -0.98, "RPBE": -0.19}, {"member": "HF", "r²SCAN+rVV10": -1.79, "HSE06-D3(BJ)": -1.69, "rev-vdW-DF2": -1.67, "RPBE": -1.04}], "agreement": {"margin": 0.03, "all methods but RPBE": {"on_each_member's_sign": {"agree": 2, "disagree": 0}, "on_each_pair's_order": {"agree": 1, "disagree": 0}}, "all methods": {"on_each_member's_sign": {"agree": 2, "disagree": 0}, "on_each_pair's_order": {"agree": 1, "disagree": 0}}, "HSE06-D3(BJ) against r²SCAN+rVV10": {"on_each_member's_sign": {"agree": 2, "disagree": 0}, "on_each_pair's_order": {"agree": 1, "disagree": 0}, "mean_difference": 0.095, "mean_absolute_difference_as_percent_of_the_mean_size": 6.4, "mean_absolute_difference_in_changes_between_members_as_percent_of_their_mean_size": 1.6}, "rev-vdW-DF2 against r²SCAN+rVV10": {"on_each_member's_sign": {"agree": 2, "disagree": 0}, "on_each_pair's_order": {"agree": 1, "disagree": 0}, "mean_difference": 0.16, "mean_absolute_difference_as_percent_of_the_mean_size": 10.8, "mean_absolute_difference_in_changes_between_members_as_percent_of_their_mean_size": 13.1}, "RPBE against r²SCAN+rVV10": {"on_each_member's_sign": {"agree": 2, "disagree": 0}, "on_each_pair's_order": {"agree": 1, "disagree": 0}, "mean_difference": 0.87, "mean_absolute_difference_as_percent_of_the_mean_size": 58.6, "mean_absolute_difference_in_changes_between_members_as_percent_of_their_mean_size": 39.3}}}, {"quantity": "the reaction energy, in eV", "methods_and_checks": ["Plane-wave PAW DFT on slabs in VASP 6.6.1, with no zero-point terms. A learned potential proposed the structures, r²SCAN+rVV10 converged them, and any other method is a single point on those. This sort of step hasn't been checked against measurements. Where 17 saddles from the same search were set against experiments, mostly for small molecules on silicon and metals, r²SCAN+rVV10's energy from the gas was off by 0.38 eV on average (70% of their mean size), and too low in 16. These checks, and any counts of repeated searches, are from calculations in our DFT code, another code. The quickest 26 of 28 steps that were searched afresh in both codes had the same sort of outcome, though in one a search found only a part of the path. Their r²SCAN+rVV10 barriers and other energies differed by a mean 0.018 eV (under 2%), and by at most 0.05 eV but for two reaction energies (0.13 and 0.28 eV), whose searches probably found different products. The other 2 weren't compared. RPBE has no dispersion term, so can put a state that dispersion binds, as it does a large adsorbed molecule, far too high. The methods' agreement is therefore also counted without it."], "members": [{"member": "HCl", "r²SCAN+rVV10": -1.03, "HSE06-D3(BJ)": -1.16, "rev-vdW-DF2": -0.95, "RPBE": -0.85}, {"member": "HF", "r²SCAN+rVV10": -0.41, "HSE06-D3(BJ)": -0.38, "rev-vdW-DF2": -0.38, "RPBE": -0.48}], "agreement": {"margin": 0.03, "all methods but RPBE": {"on_each_member's_sign": {"agree": 2, "disagree": 0}, "on_each_pair's_order": {"agree": 1, "disagree": 0}}, "all methods": {"on_each_member's_sign": {"agree": 2, "disagree": 0}, "on_each_pair's_order": {"agree": 1, "disagree": 0}}, "HSE06-D3(BJ) against r²SCAN+rVV10": {"on_each_member's_sign": {"agree": 2, "disagree": 0}, "on_each_pair's_order": {"agree": 1, "disagree": 0}, "mean_difference": -0.05, "mean_absolute_difference_as_percent_of_the_mean_size": 11.1, "mean_absolute_difference_in_changes_between_members_as_percent_of_their_mean_size": 25.8}, "rev-vdW-DF2 against r²SCAN+rVV10": {"on_each_member's_sign": {"agree": 2, "disagree": 0}, "on_each_pair's_order": {"agree": 1, "disagree": 0}, "mean_difference": 0.055, "mean_absolute_difference_as_percent_of_the_mean_size": 7.6, "mean_absolute_difference_in_changes_between_members_as_percent_of_their_mean_size": 8.1}, "RPBE against r²SCAN+rVV10": {"on_each_member's_sign": {"agree": 2, "disagree": 0}, "on_each_pair's_order": {"agree": 1, "disagree": 0}, "mean_difference": 0.055, "mean_absolute_difference_as_percent_of_the_mean_size": 17.4, "mean_absolute_difference_in_changes_between_members_as_percent_of_their_mean_size": 40.3}}}]}